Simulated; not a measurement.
{"formula": "CrTeBr", "space_group": "P3m1", "property": "magnetic ground state among collinear orders", "method": {"name": "r²SCAN+rVV10", "program": "dft", "known_error": "On insulators without a U in our tests, it told rightly whether a magnet has a net moment or is an antiferromagnet in 124 of 135, missed measured ordered moments by 0.4 μB on average, and gave an order to 9 of 22 that really have none. Its competing phases and elements may have used any of our builds. Put on one zero, their energies agreed within 0.13 meV per atom in nine of ten, but about one magnetic run in fifty ended in another state."}, "notes": ["The moments are spins alone, and a site's is that within a sphere whose radius is about 0.4 of its atom's shortest bond.", "The values with spin–orbit coupling rest on a further run, with no atom moved and the spins started along c. All the others leave it out.", "Without a U, the gap in r²SCAN+rVV10 of a compound with moments on an open d shell can be several times too narrow.", "With spin–orbit coupling a gap in r²SCAN+rVV10 is usually too narrow, so it needn't be nearer the real one than the gap without."], "caution": "Some of these results are doubtful; see the notes after them.", "structure": {"cell": {"a": 3.771, "c": 6.477}, "sites": [["Cr", "1a", 0, 0, 0], ["Te", "1b", "1/3", "2/3", 0.24], ["Br", "1c", "2/3", "1/3", 0.7663]], "relaxed_in": "r²SCAN+rVV10", "starting_structure": "a calculated one from the Alexandria database"}, "values": {"magnetic_order": "ferromagnetic", "kind_of_order_is_decided_in_this_method": false, "net_moment_μB_per_formula_unit": 3.0, "magnetisation_T": 0.44, "site_moments_μB": {"Cr": 3.16, "Te": -0.23}, "with_spin_orbit": {"sizes_of_spin_moments_μB": {"Cr": 3.16, "Te": 0.23}, "net_spin_moment_μB_per_formula_unit": 3.01}, "without_it_on_the_same_k_points": {"sizes_of_spin_moments_μB": {"Cr": 3.16, "Te": 0.23}, "net_spin_moment_μB_per_formula_unit": 3.0}, "list_of_orders": [{"order": "parallel spins", "energy_meV_per_magnetic_atom": 0}, {"order": "spins opposed in none of the Cr–Cr pairs at 3.77 Å, all at 6.48 Å and none at 6.53 Å", "energy_meV_per_magnetic_atom": 0.6}, {"order": "spins opposed in 1/3 of the Cr–Cr pairs at 3.77 Å, none at 6.48 Å and 2/3 at 6.53 Å", "energy_meV_per_magnetic_atom": 30}, {"order": "spins opposed in 2/3 of the Cr–Cr pairs at 3.77 Å, all at 6.48 Å and 1/3 at 6.53 Å", "energy_meV_per_magnetic_atom": 69}]}, "ground_state": {"method": "r²SCAN+rVV10", "program": "dft", "energy_above_hull_meV_per_atom": 0}, "notes_on_the_results": {"notes": ["By their coarse meshes of k-points, the list's energies can be several meV off.", "The crystal's relaxation began in space group Cm with 3 atoms in the primitive cell, and ended within 0.03 Å of the higher symmetry of space group P3m1.", "The magnetic order is undecided, since the lowest states are too close to rank with confidence. One of them has opposed spins and no net moment, and the values are for another.", "This is the lowest state found from 11 collinear starts. The list's distances and energies, per Cr, are from rougher runs with fewer k-points, on the structure relaxed from parallel spins. With the two compared states relaxed and with the full k-points, the best other state lies 0.7 meV per Cr higher. The gap depends on the order: in r²SCAN+rVV10 and on the same k-points, another state, with opposed spins and no net moment, has a gap that is 0.24 eV wider. The list leaves out further states, from +70 up."]}}